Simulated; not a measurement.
{"formula": "BiCuO2", "space_group": "Immm", "property": "band gap under pressure", "method": {"name": "r²SCAN, from cells of slightly less and more volume with the shape and atoms relaxed, at 0 K", "program": "dft", "known_error": "In our tests of r²SCAN on nine mostly stiff crystals without moments, the gap's dE/d ln V was on average 1.0 eV from the measured one and its dE/dP 7 meV per GPa, though a soft crystal's error per GPa can be many times that."}, "notes": ["The slopes leave out spin–orbit coupling, which can change them.", "The remaining notes are on the crystal's structure and ground state.", "r²SCAN binds monovalent Cu in oxides too weakly against divalent Cu and the metal, by about 0.1 eV for each Cu atom in our test against measurement. So it makes Cu₂O unstable against CuO and Cu, though the real one is stable.", "r²SCAN puts Cu's and Ag's filled d levels too high, so such a compound's gap is typically 0.8 to 1.5 eV too narrow, and can close."], "caution": "Some of these results are doubtful; see the notes after them.", "values": {"gap_slope_with_pressure_meV_per_GPa": -21.1, "gap_slope_with_log_volume_eV": 1.56, "least_direct_gap_slope_with_log_volume_eV": 1.53, "hydrostatic_bulk_modulus_GPa": 73.8}, "structure": {"cell": {"a": 3.999, "b": 5.915, "c": 11.15}, "sites": [["Bi", "4i", 0, 0, 0.3053], ["Cu", "4g", 0, 0.2204, 0], ["O", "8l", 0, 0.2518, 0.162]], "relaxed_in": "r²SCAN", "starting_structure": "a calculated one from the Alexandria database"}, "ground_state": {"method": "r²SCAN", "program": "dft", "energy_above_hull_meV_per_atom": 95, "band_gap_eV": 0.85, "band_gap_with_spin_orbit_eV": 0.78, "magnetic_order": "none"}, "notes_on_the_results": {"notes": ["With 2% less and more volume (steps of 0.02 in ln V), and the shape and atoms relaxed, the pressure changes by +1.55 and −1.40 GPa, which is a bulk modulus of 73.8 GPa. Each 1% of volume changes a by 0.45%, b by 0.34% and c by 0.21%.", "The r²SCAN gap changes by −31 meV when squeezed and by +31 meV when stretched, so dE/d ln V is 1.56 eV and dE/dP is −21.1 meV per GPa.", "The least direct gap changes by −30 meV when squeezed and by +31 meV when stretched, so its dE/d ln V is 1.53 eV and its dE/dP is −20.7 meV per GPa.", "In this method a strain lowers the structure's energy, so it is mechanically unstable, and these results are for it with its symmetry kept.", "The remaining notes are on the crystal's structure and ground state.", "Another structure of this formula, one from the Materials Project in space group P2_1/m, lies 46 meV per atom below the crystal."]}, "run_times": {"this_property": ["r²SCAN relaxation in a fixed cell, 6 runs (8 atoms, 320 k-points): from 8 s (2 steps) to 12 s (5 steps) on 16 vCPUs (AMD EPYC), summing to 61 s.", "r²SCAN single point with band energies, 3 runs (8 atoms, bands at 62 k-points): from 10 s (160 k-points) to 11 s (192 k-points) on 4 vCPUs (AMD EPYC), summing to 32 s.", "Together these used 18 vCPU-minutes."]}}